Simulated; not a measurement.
{"material": "Ni(001) on TiB(101) (FeB structure)", "family": "metal films on ceramics with which they would react", "design": {"metal": "Ni(001)", "substrate": "TiB(101)"}, "interface": "Ni(001) on TiB(101) (FeB structure)", "metal_structure": "fcc", "model": "A clean film on a clean face, at 0 K. It is strained to a common cell with at least six of its atoms to a layer, and never to a smaller one or a multiple of that, even where the two lattices match, so it usually meets the face at many different sites. The work of adhesion is the work to part them, or twice the metal's surface energy if that is less. The contact angle follows from it by the Young–Dupré equation.", "method": "r²SCAN+rVV10 with PAW at 450 eV, in the DFT code. The learned potential PET-MAD searched for the face's reconstruction and the film's placing, and DFT relaxed the lowest that it found, with the ceramic's lower half held and the film's outer layers rigid. There is no dipole correction. Each material's crystal and surface energy, and an insulator's band edges, were calculated once beforehand, and aren't among this design's timed runs.", "check_against_measurements": {"summary": "This method failed its check. On 45 pairs that would react, changes in the work of adhesion were 1.3 J/m² from those of liquid drops, mostly read at second hand, where 0.45 was allowed and predicting none gives 0.94. Under half of the large changes had the right sign. The drops' works were divided by 0.78, for temperature. A real drop lies on the products of its reaction, while this film lies on the unreacted crystal. The angle was not scored, and the height and any barrier are unchecked.", "properties": {}}, "warnings": ["The pair was screened for reactions by a potential with no spin, which can miss this metal's."], "caution": "Some of these results are doubtful; see the notes after them.", "work_of_adhesion_J_per_m2": 4.59, "work_to_part_J_per_m2": 4.59, "work_to_part_before_sides_relax_J_per_m2": 6.0, "work_to_part_by_PET_MAD_J_per_m2": 4.4, "given_back_as_sides_relax_J_per_m2": {"film": 0.85, "ceramic": 0.56}, "contact_angle_degrees": 55, "metal_surface_energy_J_per_m2": 2.91, "ceramic_surface_energy_mean_of_both_faces_J_per_m2": 3.3, "first_layer_above_highest_ceramic_atom_angstrom": 1.19, "first_layer_to_nearest_ceramic_atom": {"Ni–Ti": {"least_angstrom": 2.25, "mean_angstrom": 2.47, "film_atoms": 12, "film_atoms_near_the_least": 9, "near_means_within_angstrom": 0.35}, "Ni–B": {"least_angstrom": 2.02, "mean_angstrom": 2.12, "film_atoms": 12, "film_atoms_near_the_least": 11, "near_means_within_angstrom": 0.35}}, "in_the_top_angstrom_of_a_cell_of_the_bare_face": "1 Ti and 3 B", "area_angstrom2": 69.4, "film_principal_strains": [0.0339, -0.0685], "angle_as_laid_between_film_shortest_in_plane_bond_and_face_shortest_repeat_degrees": 0.0, "k_mesh": [4, 3, 1], "crystals": ["TiB is indexed in Pnma, with a = 6.091 Å, b = 3.044 Å, c = 4.550 Å, as DFT relaxed it. It started from the Crystallography Open Database's entry 9008946, which PET-MAD relaxed first."], "structure_relaxed_by_PET_MAD": {"cell_angstrom": [[-7.603, 0.0, 0.0], [0.0, -9.133, 0.0], [0.0, 0.0, 27.751]], "elements": ["Ti", "Ti", "Ti", "Ti", "Ti", "Ti", "Ti", "Ti", "Ti", "B", "B", "B", "B", "B", "B", "B", "B", "B", "B", "B", "B", "Ti", "Ti", "Ti", "Ti", "Ti", "Ti", "Ti", "Ti", "Ti", "Ti", "Ti", "Ti", "B", "B", "B", "B", "B", "B", "B", "B", "B", "B", "B", "B", "Ti", "Ti", "Ti", "Ti", "Ti", "Ti", "Ti", "Ti", "Ti", "Ti", "Ti", "Ti", "B", "B", "B", "B", "B", "B", "B", "B", "B", "B", "B", "B", "Ti", "Ti", "Ti", "Ni", "Ni", "Ni", "Ni", "Ni", "Ni", "Ni", "Ni", "Ni", "Ni", "Ni", "Ni", "Ni", "Ni", "Ni", "Ni", "Ni", "Ni", "Ni", "Ni", "Ni", "Ni", "Ni", "Ni", "Ni", "Ni", "Ni", "Ni", "Ni", "Ni", "Ni", "Ni", "Ni", "Ni", "Ni", "Ni", "Ni", "Ni", "Ni", "Ni", "Ni", "Ni", "Ni", "Ni", "Ni", "Ni", "Ni", "Ni"], "positions_angstrom": [[-2.769, -3.806, 5.5], [-2.769, -0.762, 5.5], [-2.769, -6.85, 5.5], [-0.435, -5.328, 5.898], [-0.435, -2.284, 5.898], [-0.435, -8.373, 5.898], [-4.921, -5.328, 6.732], [-4.921, -2.284, 6.732], [-4.921, -8.373, 6.732], [-6.701, -3.806, 7.024], [-6.701, -0.762, 7.024], [-6.701, -6.85, 7.024], [-2.59, -5.328, 7.208], [-2.59, -2.284, 7.208], [-2.59, -8.373, 7.208], [-3.426, -3.806, 7.711], [-3.426, -0.762, 7.711], [-3.426, -6.85, 7.711], [-6.94, -5.328, 7.935], [-6.94, -2.284, 7.935], [-6.94, -8.373, 7.935], [-1.108, -3.806, 8.189], [-1.108, -0.762, 8.189], [-1.108, -6.85, 8.189], [-5.55, -3.806, 9.075], [-5.55, -0.761, 9.075], [-5.55, -6.85, 9.075], [-3.172, -5.328, 9.488], [-3.172, -2.284, 9.488], [-3.172, -8.372, 9.488], [-0.033, -5.327, 10.375], [-0.033, -2.283, 10.375], [-0.033, -8.372, 10.375], [-1.799, -3.805, 10.612], [-1.8, -0.754, 10.64], [-1.8, -6.854, 10.643], [-5.318, -5.336, 10.856], [-5.317, -2.278, 10.85], [-5.318, -8.371, 10.876], [-6.152, -3.808, 11.36], [-6.148, -0.753, 11.376], [-6.147, -6.856, 11.382], [-2.052, -5.336, 11.567], [-2.053, -2.275, 11.565], [-2.053, -8.37, 11.596], [-3.829, -3.808, 11.789], [-3.821, -0.748, 11.846], [-3.821, -6.862, 11.852], [-0.697, -3.807, 12.683], [-0.722, -0.732, 12.775], [-0.722, -6.873, 12.784], [-5.897, -5.348, 13.136], [-5.901, -2.274, 13.113], [-5.883, -8.368, 13.206], [-2.787, -5.294, 13.918], [-2.785, -2.309, 13.91], [-2.815, -8.369, 14.129], [-4.551, -3.81, 14.179], [-4.537, -0.77, 14.317], [-4.54, -6.846, 14.384], [-0.476, -5.302, 14.449], [-0.477, -2.294, 14.421], [-0.54, -8.377, 14.717], [-1.329, -3.787, 14.855], [-1.336, -0.844, 15.05], [-1.326, -6.756, 15.032], [-4.769, -5.268, 15.184], [-4.774, -2.349, 15.137], [-4.805, -8.388, 15.327], [-6.632, -3.793, 15.451], [-6.597, -0.871, 15.467], [-6.626, -6.76, 15.541], [-8.717, -11.642, 16.423], [-8.338, -9.383, 16.926], [-8.494, -7.166, 16.973], [-8.705, -14.083, 16.465], [-5.336, -11.686, 17.07], [-5.226, -9.395, 17.187], [-5.12, -7.179, 17.179], [-5.328, -14.044, 17.09], [-10.996, -12.917, 15.99], [-10.906, -10.377, 16.028], [-10.584, -8.386, 16.993], [-10.805, -15.46, 16.055], [-9.743, -12.838, 18.324], [-9.102, -10.656, 18.712], [-9.222, -8.286, 18.879], [-9.126, -5.886, 18.758], [-7.286, -12.843, 18.22], [-6.658, -10.608, 18.715], [-6.773, -8.27, 18.642], [-6.674, -5.959, 18.693], [-4.367, -12.84, 18.81], [-3.886, -10.592, 18.674], [-4.134, -8.281, 18.963], [-3.908, -5.958, 18.72], [-7.922, -11.702, 20.518], [-7.922, -9.419, 20.518], [-7.922, -7.136, 20.518], [-7.922, -13.985, 20.518], [-5.387, -11.702, 20.518], [-5.387, -9.419, 20.518], [-5.387, -7.136, 20.518], [-5.387, -13.985, 20.518], [-10.456, -11.702, 20.518], [-10.456, -9.419, 20.518], [-10.456, -7.136, 20.518], [-10.456, -13.985, 20.518], [-9.189, -12.844, 22.251], [-9.189, -10.56, 22.251], [-9.189, -8.277, 22.251], [-9.189, -5.994, 22.251], [-6.655, -12.844, 22.251], [-6.655, -10.56, 22.251], [-6.655, -8.277, 22.251], [-6.655, -5.994, 22.251], [-4.12, -12.844, 22.251], [-4.12, -10.56, 22.251], [-4.12, -8.277, 22.251], [-4.12, -5.994, 22.251]]}, "structure_relaxed_by_DFT": {"cell_angstrom": [[-7.603, 0.0, 0.0], [0.0, -9.133, 0.0], [0.0, 0.0, 27.751]], "elements": ["Ti", "Ti", "Ti", "Ti", "Ti", "Ti", "Ti", "Ti", "Ti", "B", "B", "B", "B", "B", "B", "B", "B", "B", "B", "B", "B", "Ti", "Ti", "Ti", "Ti", "Ti", "Ti", "Ti", "Ti", "Ti", "Ti", "Ti", "Ti", "B", "B", "B", "B", "B", "B", "B", "B", "B", "B", "B", "B", "Ti", "Ti", "Ti", "Ti", "Ti", "Ti", "Ti", "Ti", "Ti", "Ti", "Ti", "Ti", "B", "B", "B", "B", "B", "B", "B", "B", "B", "B", "B", "B", "Ti", "Ti", "Ti", "Ni", "Ni", "Ni", "Ni", "Ni", "Ni", "Ni", "Ni", "Ni", "Ni", "Ni", "Ni", "Ni", "Ni", "Ni", "Ni", "Ni", "Ni", "Ni", "Ni", "Ni", "Ni", "Ni", "Ni", "Ni", "Ni", "Ni", "Ni", "Ni", "Ni", "Ni", "Ni", "Ni", "Ni", "Ni", "Ni", "Ni", "Ni", "Ni", "Ni", "Ni", "Ni", "Ni", "Ni", "Ni", "Ni", "Ni", "Ni"], "positions_angstrom": [[-2.769, -3.806, 5.5], [-2.769, -0.762, 5.5], [-2.769, -6.85, 5.5], [-0.435, -5.328, 5.898], [-0.435, -2.284, 5.898], [-0.435, -8.373, 5.898], [-4.921, -5.328, 6.732], [-4.921, -2.284, 6.732], [-4.921, -8.373, 6.732], [-6.701, -3.806, 7.024], [-6.701, -0.762, 7.024], [-6.701, -6.85, 7.024], [-2.59, -5.328, 7.208], [-2.59, -2.284, 7.208], [-2.59, -8.373, 7.208], [-3.426, -3.806, 7.711], [-3.426, -0.762, 7.711], [-3.426, -6.85, 7.711], [-6.94, -5.328, 7.935], [-6.94, -2.284, 7.935], [-6.94, -8.373, 7.935], [-1.108, -3.806, 8.189], [-1.108, -0.762, 8.189], [-1.108, -6.85, 8.189], [-5.55, -3.806, 9.075], [-5.55, -0.761, 9.075], [-5.55, -6.85, 9.075], [-3.172, -5.328, 9.488], [-3.172, -2.284, 9.488], [-3.172, -8.372, 9.488], [-0.033, -5.327, 10.375], [-0.033, -2.283, 10.375], [-0.033, -8.372, 10.375], [-1.805, -3.804, 10.614], [-1.805, -0.756, 10.643], [-1.805, -6.851, 10.646], [-5.317, -5.332, 10.846], [-5.316, -2.275, 10.843], [-5.316, -8.369, 10.867], [-6.144, -3.804, 11.349], [-6.147, -0.751, 11.366], [-6.147, -6.854, 11.368], [-2.053, -5.334, 11.563], [-2.054, -2.271, 11.561], [-2.053, -8.368, 11.59], [-3.823, -3.804, 11.792], [-3.82, -0.741, 11.846], [-3.82, -6.86, 11.848], [-0.681, -3.801, 12.68], [-0.702, -0.732, 12.755], [-0.701, -6.865, 12.762], [-5.885, -5.337, 13.133], [-5.888, -2.267, 13.122], [-5.883, -8.364, 13.203], [-2.766, -5.283, 13.923], [-2.763, -2.31, 13.917], [-2.796, -8.362, 14.112], [-4.537, -3.802, 14.167], [-4.517, -0.762, 14.302], [-4.519, -6.836, 14.341], [-0.431, -5.298, 14.4], [-0.431, -2.287, 14.388], [-0.504, -8.365, 14.652], [-1.273, -3.789, 14.819], [-1.297, -0.842, 14.988], [-1.295, -6.748, 14.988], [-4.762, -5.264, 15.149], [-4.766, -2.334, 15.121], [-4.779, -8.369, 15.3], [-6.616, -3.788, 15.448], [-6.585, -0.837, 15.478], [-6.604, -6.767, 15.496], [-8.718, -11.668, 16.413], [-8.427, -9.42, 16.899], [-8.484, -7.197, 16.922], [-8.693, -14.104, 16.442], [-5.283, -11.693, 17.069], [-5.206, -9.4, 17.18], [-5.148, -7.182, 17.163], [-5.281, -14.04, 17.082], [-10.944, -12.914, 15.986], [-10.859, -10.39, 16.054], [-10.625, -8.366, 16.976], [-10.796, -15.436, 16.086], [-9.725, -12.86, 18.309], [-9.087, -10.675, 18.713], [-9.236, -8.299, 18.845], [-9.091, -5.912, 18.723], [-7.252, -12.855, 18.175], [-6.658, -10.619, 18.67], [-6.805, -8.285, 18.607], [-6.651, -5.963, 18.668], [-4.343, -12.849, 18.81], [-3.86, -10.588, 18.658], [-4.148, -8.279, 18.955], [-3.863, -5.975, 18.677], [-7.921, -11.708, 20.505], [-7.921, -9.425, 20.505], [-7.921, -7.142, 20.505], [-7.921, -13.992, 20.505], [-5.386, -11.708, 20.505], [-5.386, -9.425, 20.505], [-5.386, -7.142, 20.505], [-5.386, -13.992, 20.505], [-10.455, -11.708, 20.505], [-10.455, -9.425, 20.505], [-10.455, -7.142, 20.505], [-10.455, -13.992, 20.505], [-9.188, -12.85, 22.238], [-9.188, -10.567, 22.238], [-9.188, -8.284, 22.238], [-9.188, -6.0, 22.238], [-6.654, -12.85, 22.238], [-6.654, -10.567, 22.238], [-6.654, -8.284, 22.238], [-6.654, -6.0, 22.238], [-4.119, -12.85, 22.238], [-4.119, -10.567, 22.238], [-4.119, -8.284, 22.238], [-4.119, -6.0, 22.238]]}, "notes_on_the_results": {"warnings": ["The first layer's atoms have moved sideways against one another by 0.7 Å in rms, so that layer has turned or rearranged under the rest of the film, and the results are for that structure. In PET-MAD this placing takes 4.40 J/m² to part, against a median of 4.30 for all 16.", "Relaxed from where they part, the two sides would give 4.65 J/m². The work to part is less, since a side lies lower when it's relaxed as it was first made.", "By PET-MAD's energies of known phases, these two would react, by 0.27 eV an atom. This is their contact before any new phase has grown."]}, "run_times": ["search of a film's placings with PET-MAD (120 atoms): 134 s on 16 vCPUs (Intel Xeon).", "r²SCAN+rVV10 relaxation of a slab (120 atoms): 2,002 s on 60 vCPUs (Intel Xeon).", "r²SCAN+rVV10 relaxation of a slab, 5 runs (48 to 72 atoms): 107 to 4,880 s each on 16 vCPUs (AMD EPYC, Intel Xeon)."]}